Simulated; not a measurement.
{"formula": "Si2Se3S", "space_group": "Cm", "property": "large polarons", "method": {"name": "r²SCAN+rVV10, by Fröhlich's model and Feynman's solution of it, from the band masses, the Born charges and the vibrations at Γ, with the response to a field in r²SCAN", "program": "dft", "known_error": "In our tests on six simple semiconductors and halides, the electrons' coupling lay within 20% of the value that follows from measurements in five (listed by Devreese, arXiv:cond-mat/0004497) and was half of it in CuCl (whose measured phonon we took from memory), and holes, edges of d or f bands and compounds of Pb, Bi or Po weren't tested."}, "notes": ["Spin–orbit coupling is left out. Where an edge is made of the levels of Se, other than s levels, it can change that carrier's mass severalfold, and the other values change with the mass.", "Masses are in electron masses, at the polar phonons' energy from each band edge, and α is the Fröhlich coupling. The model leaves out short-range forces, which can trap a carrier whatever its α.", "Here k is in the reciprocal vectors of the cell that is given.", "The remaining notes are on the crystal's structure and ground state.", "The gap in r²SCAN+rVV10 is typically 20 to 30% too narrow, by our tests."], "caution": "Some of these results are doubtful; see the notes after them.", "structure": {"cell": {"a": 11.293, "b": 5.759, "c": 5.856, "beta": 121.02}, "sites": [["Si", "4b", 0, 0.2467, 0], ["Se", "2a", 0.1249, 0, 0.3472], ["Se", "2a", 0.3727, 0, 0.0863], ["Se", "2a", 0.6225, 0, 0.9012], ["S", "2a", 0.8865, 0, 0.6876]], "relaxed_in": "r²SCAN+rVV10", "starting_structure": "a calculated one from the Open Quantum Materials Database"}, "values": {"electron_frohlich_coupling": 0.628, "electron_polaron_binding_meV": 36, "electron_polaron_mass_m_e": 0.88, "hole_frohlich_coupling": 0.761, "hole_polaron_binding_meV": 43, "hole_polaron_mass_m_e": 1.9, "mean_longitudinal_polar_phonon_meV": 56}, "ground_state": {"method": "r²SCAN+rVV10", "program": "dft", "energy_above_hull_meV_per_atom": 17, "magnetic_order": "none"}, "notes_on_the_results": {"notes": ["ε∞ is 4.55 and ε₀ is 5.76, and 1/ε∞ − 1/ε₀, as a mean over directions, is 0.0398. The longitudinal polar modes that screen most lie between 47 and 63 meV.", "Electrons, at the zone-boundary point k = (1, 0, 0): the conductivity mass is 0.78, and α uses ⟨√m⟩² = 0.88. Summed over the polar modes, α is 0.63, and with a mean phonon of 57 meV the length √(ħ/2mω) is 8.7 Å. The polaron is bound by 36.1 meV, and its mass is 0.88. By direction and band, the masses run from about 0.48 to 2.6 or more, so one mass stands for them only roughly.", "Holes, at a point near k = (0.66, 0, −0.59): the conductivity mass is 1.6, and α uses ⟨√m⟩² = 1.6. Summed over the polar modes, α is 0.76, and with a mean phonon of 56 meV the length √(ħ/2mω) is 6.5 Å. The polaron is bound by 43.1 meV, and its mass is 1.9. With the band's anisotropy, the coupling adds to the polaron's mass, to first order, as α = 0.87 would in a round band. By direction and band, the masses run from about 1.1 to 3.7 or more, so one mass stands for them only roughly.", "Each band within 0.12 eV of an edge is calculated out to 0.4 Å⁻¹ from it, and interpolated smoothly between the calculated directions. The conductivity mass is from the carriers' mean squared speed in those bands, by Boltzmann's weights. Their kT is set to two fifths of the phonons' energy, so that a parabolic band's current would be carried at that energy.", "For the coupling and the range of masses, a band is taken as a parabola in each direction, which understates α and the polaron's mass where it flattens further out. Where it doesn't reach the phonons' energy, the parabola is fitted where it comes nearest to that, and is rough. In the coupling, a split-off band counts by its Boltzmann factor at 300 K, or is left out if it's over 0.04 eV away and flat in some direction. A polaron's mass is the conductivity mass times the factor that Feynman's whole solution gives for the ellipsoid that best fits its band.", "The stiffness against its softest strain is too small, or too uncertain, to tell whether the structure is mechanically stable."]}, "run_times": {"this_property": ["r²SCAN+rVV10 finite-difference Γ-point phonons with their ground state (6 atoms, 120 k-points): 58 s on 16 vCPUs (AMD EPYC).", "r²SCAN DFPT permittivity and Born charges with their ground state (6 atoms, 120 k-points, further k-points of its own for the field's response): 11 s on 16 vCPUs (AMD EPYC).", "r²SCAN+rVV10 single point with band energies (6 atoms, 60 k-points, bands at 105 k-points): 17 s on 4 vCPUs (AMD EPYC).", "r²SCAN+rVV10 single point with band energies (6 atoms, 60 k-points, bands at 196 k-points): 19 s on 16 vCPUs (Intel Xeon).", "Together these used 25 vCPU-minutes."]}}